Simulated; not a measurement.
{"formula": "NaVO2F2", "space_group": "P2_1", "property": "Seebeck coefficient against doping and temperature", "of": {"carriers": "holes"}, "method": {"name": "Boltzmann equation at a constant relaxation time, on HSE06's bands with spin–orbit coupling, as our own script fitted them to its levels and r²SCAN's", "program": "The DFT code and BoltzTraP2 26.3.1", "known_error": "In our only tests with gaps over 1 eV in r²SCAN, on three oxides and TiCoSb, whose gaps reach 2.2 eV, it fell short of all 14 measured coefficients, typically by a third."}, "notes": ["BoltzTraP2 interpolated the bands from 440 k-points that symmetry leaves distinct, and misses further points near the edges by about 2 meV.", "Each mass is that of one parabolic band with as many holes and the same conductivity or Seebeck coefficient.", "While one sign of carrier conducts, the coefficient depends on how the relaxation time changes with energy, and not on its length. The second set of values has scattering in proportion to the density of states, which in doped crystals missed measurements by more, nearly always falling short, and sometimes had the wrong sign.", "Doping only moves the Fermi level in the static crystal's bands, which is crude at 10²¹ per cm³. Phonon drag and polarons are left out, and whether the crystal can be so doped or so heated isn't calculated.", "The remaining notes are on the crystal's structure and ground state.", "In a chromate or an alkali metal's vanadate, the gap in r²SCAN can be too wide, as four were by 15 to 23% in our tests."], "caution": "Some of these results are doubtful; see the notes after them.", "values": {"net_doping_per_cm3": [1e+18, 1e+19, 1e+20, 1e+21], "seebeck_coefficient_microvolt_per_K": {"300 K": [752, 554, 356, 160], "600 K": [794, 596, 397, 194], "900 K": [810, 611, 412, 209]}, "seebeck_coefficient_with_scattering_by_density_of_states_microvolt_per_K": {"300 K": [745, 548, 354, 184], "600 K": [817, 619, 420, 220], "900 K": [831, 632, 433, 230]}, "seebeck_coefficient_by_axis_microvolt_per_K": {"best conducting": {"300 K": [757, 559, 361, 164], "600 K": [796, 598, 399, 196], "900 K": [811, 612, 413, 210]}, "second": {"300 K": [689, 490, 292, 91], "600 K": [737, 539, 340, 140], "900 K": [773, 575, 377, 180]}, "third": {"300 K": [679, 480, 283, 94], "600 K": [774, 576, 378, 197], "900 K": [846, 647, 450, 262]}}, "conductivity_over_relaxation_time_1e18_per_ohm_m_s": {"300 K": [0.014, 0.14, 1.4, 14], "600 K": [0.013, 0.13, 1.3, 13], "900 K": [0.013, 0.13, 1.3, 12]}, "conductivity_over_relaxation_time_by_axis_1e18_per_ohm_m_s": {"best conducting": {"300 K": [0.039, 0.39, 3.9, 39], "600 K": [0.039, 0.39, 3.9, 38], "900 K": [0.037, 0.37, 3.7, 36]}, "second": {"300 K": [0.0027, 0.027, 0.26, 1.9], "600 K": [0.0016, 0.016, 0.15, 1.3], "900 K": [0.0012, 0.012, 0.12, 1.0]}, "third": {"300 K": [0.00039, 0.0039, 0.037, 0.25], "600 K": [0.00024, 0.0024, 0.024, 0.21], "900 K": [0.00024, 0.0024, 0.024, 0.23]}}, "fermi_level_below_the_valence_band_top_eV": {"300 K": [-0.16, -0.1, -0.04, 0.03], "600 K": [-0.37, -0.25, -0.13, 0.0], "900 K": [-0.59, -0.41, -0.23, -0.04]}, "conductivity_mass_in_electron_masses": {"300 K": [2.0, 2.0, 2.0, 2.0], "600 K": [2.1, 2.1, 2.1, 2.1], "900 K": [2.2, 2.2, 2.2, 2.3]}, "seebeck_mass_in_electron_masses": {"300 K": [7.4, 7.4, 7.4, 6.7], "600 K": [5.1, 5.1, 5.1, 4.6], "900 K": [3.9, 3.9, 3.8, 3.5]}, "highest_power_factor_over_relaxation_time_1e10_W_per_m_K2_s": {"300 K": 36, "600 K": 50, "900 K": 54}, "doping_at_that_power_factor_per_cm3": {"300 K": 9e+20, "600 K": 1e+21, "900 K": 1e+21}, "seebeck_coefficient_at_that_power_factor_microvolt_per_K": {"300 K": 173, "600 K": 194, "900 K": 209}, "gap_of_these_bands_eV": 3.86}, "structure": {"cell": {"a": 6.38, "b": 3.532, "c": 7.151, "beta": 109.55}, "sites": [["Na", "2a", 0.1294, 0, 0.2143], ["V", "2a", 0.3638, 0.0394, 0.7854], ["O", "2a", 0.2162, 0.0427, 0.5582], ["O", "2a", 0.4065, 0.5116, 0.8598], ["F", "2a", 0.1237, 0.9988, 0.8873], ["F", "2a", 0.3587, 0.4985, 0.2423]], "relaxed_in": "r²SCAN", "starting_structure": "a measured one from the Crystallography Open Database"}, "ground_state": {"method": "r²SCAN", "program": "dft", "energy_above_hull_meV_per_atom": 0, "magnetic_order": "none"}, "notes_on_the_results": {"notes": ["The bands are r²SCAN's, corrected by a fit to HSE06's own levels at 45 k-points. Near the edges the fit misses a point that is left out of it by about 4 meV, on average.", "The bands have a gap of 3.86 eV, against a gap of 2.62 eV in r²SCAN with spin–orbit coupling.", "Within 0.3 eV of their top, the valence bands have maxima at a point near k = (0.07, 0.32, 0.45) (2 valleys) and at the zone-boundary point k = (0, 0.5, 0.5) (one valley, 0.30 eV lower). Here k is in the reciprocal axes of the conventional cell. Valleys with a barrier of under 15 meV between them count as one.", "The values without an axis are for grains of all orientations side by side. In so low a symmetry the axes are the conductivity's principal ones, which are found anew at each doping and temperature. It can conduct under 5% as well along the second and along the third as it does at best, so the coefficient there is of little use.", "The highest power factor is sought among the dopings of 10¹⁷ to 10²¹ per cm³ that give the coefficient the carriers' own sign, and leave the Fermi level within 0.5 eV of the gap. At 600 and 900 K it is still rising at one of those limits."]}, "run_times": {"this_property": ["r²SCAN+SOC single point with band energies, 7 runs (12 atoms, 60 k-points): from 10 s (bands at 12 k-points) to 27 s (bands at 103 k-points) on 16 vCPUs (AMD EPYC), summing to 2.3 min.", "Gaussian-process model of a hybrid's correction to the bands, 3 runs: 3 s each on 4 vCPUs (AMD EPYC), summing to 9 s.", "HSE06+SOC single point with band energies, 2 runs (12 atoms, 45 k-points, light settings): 98 s (bands at 18 k-points) and 1.8 min (bands at 12 k-points) on 16 vCPUs (AMD EPYC).", "BoltzTraP2, band interpolation and Boltzmann transport (12 atoms, 14 bands, 440 irreducible k-points): 7 s on 4 vCPUs (AMD EPYC).", "BoltzTraP2, band interpolation and search for valleys (12 atoms, 14 bands, 440 irreducible k-points): 4 s on 4 vCPUs (AMD EPYC).", "Together these used 92 vCPU-minutes."]}}